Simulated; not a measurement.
{"fragment": "CH3CH", "formula": "C2H4", "face": "CoSi₂(111)", "about": "Part of a network of reactions for the thermal atomic layer deposition of CoSi2 on itself. The slab was cut from the crystal at rev-vdW-DF2's lattice (a = 5.349 Å), and is 10.7 Å thick, with its lowest 50% of atoms held and Si outermost. In rev-vdW-DF2 it had the lowest surface energy of 18 endings of 9 low-index faces that aren't polar, each in its smallest cell, at chemical potentials midway between those of the film's equilibria with its two neighbouring solids. In rev-vdW-DF2's tests of this slab with Cl, CO and an adatom, a finer k-mesh than the energies' moved an energy of adsorption by up to 0.02 eV (1.6%), a wider cell (where the site was the same) by 0.01 eV (1.2%), and more held layers by 0.09 eV (7.5%), where the percentages are of those energies' mean size.", "method": "Plane-wave PAW DFT. rev-vdW-DF2 made the structures and vibrations, from starts that learned potentials proposed, and r²SCAN+rVV10, optB88-vdW and RPBE are single points on those structures. optB88-vdW is close kin to rev-vdW-DF2, so their agreement shows little, and RPBE has no dispersion, so it binds large fragments too weakly. A star marks what is adsorbed. Each fragment is alone in its cell on a clean face, where a film that grows is crowded and rough. Energies are electronic, with no zero-point energy unless they say so. The slab is Co36Si72, with its lowest 54 atoms held, in a cell of 1.12 nm² by 27.5 Å, with a dipole correction. Its k-mesh is 2×2 shifted for structures and 3×3 shifted for energies, which are extrapolated from a Gaussian smearing of 0.2 eV. Each energy had a search for lower electronic states. rev-vdW-DF2's also tested for a magnet, and the other methods have spin only where it found one. Free molecules and solids were relaxed in rev-vdW-DF2 too, in cells and meshes of their own, and each method has one cutoff for them and the slab. Atoms count as bonded within 1.22 times the sum of their covalent radii plus 0.1 Å, and hollows of different stacking aren't told apart. Wavenumbers are with the slab held still, so by the reduced mass the stretch of a bond to one of its atoms is too low, by up to about half where that atom is much the lighter.", "search": "The learned potential PET-MAD relaxed 40 starts, which were made by docking it at random sites. It then tried 16 changes to the lowest. Another learned potential relaxed 96 more starts. DFT relaxed 2 of the proposed structures.", "known_errors": ["Against 9 binding energies of H, O and small molecules on Ru, Rh and Ir, derived from measurements, the mean absolute error was 0.33 eV (29% of the mean size) in rev-vdW-DF2, 0.49 (43%) in r²SCAN+rVV10, 0.33 (29%) in optB88-vdW and 0.29 (25%) in RPBE. In rev-vdW-DF2, all of them were too strong. RPBE's error is mostly that of NH₃ and two alkanes, which it binds too weakly or not at all. In rev-vdW-DF2, 7 differences between them of over 0.2 eV (0.61 on average) were 25% off, and 100% had the right sign. So rev-vdW-DF2 missed our pass mark (0.2 eV and 25%, with differences under 50% off and 85% right in sign). Trends between faces are barely tested. No measured case had a halogen, a precursor or a large ligand, or was on Mo or a compound.", "A random 75 early fragments were searched again, about three times as hard and from another seed. In rev-vdW-DF2 that found a state over 0.1 eV lower (3% of a mean formation energy) in 6 of them, by at most 0.8 eV. The larger ones among them had had about 50 to 65 starts on PET-MAD, where later ones have 112."], "formation_energy_eV": {"reaction": "2 CH4(g) → CH3CH* + 2 H2(g)", "rev-vdW-DF2": 1.37, "r²SCAN+rVV10": 1.42, "optB88-vdW": 1.38, "RPBE": 2.05, "range": "0.68 eV, 44% of their mean size (0.05 eV without RPBE)", "signs": "agree"}, "in_rev-vdW-DF2": {"bonded": "C to 1 Co and 1 Si", "bonds_to_the_slab_Å": {"C1–Si(s)": [1.85], "C1–Co(s)": [2.11]}, "own_bonds_Å": {"C1–H2": 1.1, "C1–C3": 1.51, "C3–H4": 1.1, "C3–H5": 1.1, "C3–H6": 1.1}, "bader_charge_e": -0.79, "bader_charges_e": {"C1": -0.85, "H2": 0.02, "C3": 0.03, "H4": -0.0, "H5": 0.01, "H6": 0.01}, "work_function_eV": {"clean": 5.15, "with_it": 4.86}, "d_band_centre_of_the_bonded_atoms_when_clean_eV": -1.26, "largest_move_of_a_slab_atom_Å": 0.16, "wavenumbers_cm-1": "87 148 253 276 340 525 829 951 980 1053 1240 1349 1420 1429 2907 2942 2956 2982", "structure_Å": "C1 0.00 0.00 1.34; H2 -0.54 -0.90 1.68; C3 0.25 0.98 2.46; H4 0.90 1.81 2.16; H5 -0.70 1.40 2.83; H6 0.73 0.47 3.32; Co(s) -0.73 0.66 -0.53; Si(s) 1.26 -0.48 0.07"}, "run_times": ["a search for a fragment's poses with the learned potential PET-MAD (114 atoms): 374 s on 16 vCPUs (AMD EPYC).", "relaxations with a learned potential, and not DFT (114 atoms): 8 s on one shared H100.", "rev-vdW-DF2 relaxation of a slab, 3 runs (108 to 114 atoms): 32 to 158 s each on 16 vCPUs (AMD EPYC).", "rev-vdW-DF2 single point on a slab, with a search for lower electronic states, 3 runs (108 to 114 atoms): 19 to 357 s each on 16 vCPUs (AMD EPYC).", "r²SCAN+rVV10 single point on a slab, with a search for lower electronic states, 2 runs (108 to 114 atoms): 115 to 240 s each on 16 vCPUs (AMD EPYC).", "optB88-vdW single point on a slab, with a search for lower electronic states, 2 runs (108 to 114 atoms): 45 to 86 s each on 16 vCPUs (AMD EPYC).", "RPBE single point on a slab, with a search for lower electronic states, 2 runs (108 to 114 atoms): 34 to 45 s each on 16 vCPUs (AMD EPYC).", "rev-vdW-DF2 force constants of an adsorbate by finite differences in the DFT code (114 atoms): 927 s on 16 vCPUs (AMD EPYC)."]}